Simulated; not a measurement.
{"formula": "SrEuZnTe3", "space_group": "Cmcm", "property": "electric field gradients and quadrupole couplings", "method": {"name": "r²SCAN+rVV10", "program": "dft", "known_error": "In our tests on 74 crystals, none a known magnet or with a U, 83 quadrupole couplings lay typically 10% from the measured ones, but small ones can be far off, and in four salts with nearly degenerate d orbitals Fe's Mössbauer splittings were mostly 1.6 to 3 times too large."}, "notes": ["The gradients are for atoms at rest. Vzz is the tensor's principal value of largest size. A coupling is the size of eQVzz/h, for the isotope's tabulated quadrupole moment Q (Stone, IAEA, INDC(NDS)-0833, 2021). A site's number counts its element's sites in the structure's order.", "Spin–orbit coupling is left out, which can move the gradients at and beside Eu and Te. In our tests it moved some heavy elements' by next to nothing, and Bi's in Bi₂Se₃ by over half.", "We haven't compared a gradient at Eu with measurement, so the known error doesn't cover it.", "The gradients are those of the magnetic state, whose order, uneven filling of the orbitals or slight distortion can give a site a gradient or an asymmetry that the structure's symmetry forbids. Where it makes a site's atoms differ, the largest is given. An NQR line leaves out the hyperfine field of that order, which would split it.", "The remaining notes are on the crystal's structure and ground state.", "r²SCAN can make the volume of a compound of divalent Eu 5% too small.", "r²SCAN puts europium's filled 4f states too high, so the real gap may be much wider than r²SCAN's.", "r²SCAN+rVV10 can choose the wrong magnetic order, or give one to a crystal that really has none."], "caution": "The crystal's structure or ground state is in some doubt; see the notes after the results.", "values": {"sites": {"Sr": {"Vzz_1e21_V_per_m2": -3.22, "asymmetry": 0.42, "isotope": "87Sr", "quadrupole_coupling_size_MHz": 23.7, "highest_NQR_line_MHz": 3.9}, "Eu": {"Vzz_1e21_V_per_m2": -2.33, "asymmetry": 0.68, "isotope": "151Eu", "quadrupole_coupling_size_MHz": 50.8, "highest_NQR_line_MHz": 14.2}, "Zn": {"Vzz_1e21_V_per_m2": -3.1, "asymmetry": 0.74, "Vzz_axis": "along c", "isotope": "67Zn", "quadrupole_coupling_size_MHz": 9.14, "highest_NQR_line_MHz": 2.53}, "Te1": {"Vzz_1e21_V_per_m2": -22.9, "asymmetry": 0.8}, "Te2": {"Vzz_1e21_V_per_m2": 25.1, "asymmetry": 0.12}}}, "structure": {"cell": {"a": 4.427, "b": 14.588, "c": 12.082}, "sites": [["Sr", "4c", 0, 0.2461, 0.25], ["Eu", "4a", 0, 0, 0], ["Zn", "4c", 0, 0.5352, 0.25], ["Te", "4c", 0, 0.9221, 0.25], ["Te", "8f", 0, 0.3528, 0.5779]], "relaxed_in": "r²SCAN+rVV10", "starting_structure": "a calculated one from the Open Quantum Materials Database"}, "ground_state": {"method": "r²SCAN+rVV10", "program": "dft", "energy_above_hull_meV_per_atom": 71, "magnetic_order": "ferromagnetic", "kind_of_order_is_decided_in_this_method": false}, "notes_on_the_results": {"notes": ["The remaining notes are on the crystal's structure and ground state.", "The magnetic order is undecided, since the lowest states are too close to rank with confidence."]}, "run_times": {"this_property": ["r²SCAN+rVV10 single point with electric field gradients, 2 runs (12 atoms, spin-polarised): 40 s (288 k-points) and 62 s (576 k-points) on 16 vCPUs (AMD EPYC)."]}}